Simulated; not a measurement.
{"formula": "ZrC", "space_group": "Fm-3m", "property": "relaxed structure and ground state", "method": {"name": "rev-vdW-DF2", "program": "VASP 6.6.1", "in_general": "The crystal is relaxed with density functional theory in VASP, a plane-wave PAW code, using rev-vdW-DF2, a nonlocal van der Waals functional, with spin. DFT starts from a learned potential's guess (PET-MAD or PET-OMat) where that lies near the starting structure, and from the starting structure too where the guess goes far. A few collinear magnetic orders are tried wherever a moment survives, and the relaxation keeps the starting symmetry unless such an order lowers it. All this is at 0 K, for perfectly ordered crystals, without zero-point energy, spin–orbit coupling or a Hubbard U. VASP gives the energies, forces and stresses, and our own optimiser moves the atoms and the cell, with the stress corrected for the finite cutoff."}, "values": {"volume_Å3_per_atom": 12.94, "density_g_per_cm3": 6.63, "formation_energy_eV_per_atom": -0.962, "band_gap_eV": 0.0, "magnetic_order": "none"}, "structure": {"cell": {"a": 4.695}, "sites": [["Zr", "4a", 0, 0, 0], ["C", "4b", 0.5, 0.5, 0.5]], "relaxed_in": "rev-vdW-DF2", "starting_structure": "a measured one from the Crystallography Open Database", "before_relaxation": {"space_group": "Fm-3m", "cell": {"a": 4.7}, "sites": [["Zr", "4a", 0, 0, 0], ["C", "4b", 0.5, 0.5, 0.5]]}}, "measured": ["Measured at 298 K: a = 4.700 Å (Journal of Solid State Chemistry, 2012; COD 1562921). The relaxed volume is 0.3% smaller."], "notes_on_the_results": {"notes": ["Relaxed ZrC: space group Fm-3m, 2 atoms in the primitive cell, 12.94 Å³ per atom, 6.63 g/cm³", "Neighbours: Zr has 6 C at 2.35 Å and 12 Zr at 3.32 Å [ZrC₆ octahedron]. C has 6 Zr at 2.35 Å.", "Formation energy: −0.962 eV per atom, from hcp Zr (space group P6_3/mmc) and graphite (space group P6_3/mmc).", "Magnetism: no moments. No lower state came from starting with parallel spins.", "Band gap (rev-vdW-DF2): none, so it is a metal. Its electrons could fill whole bands, but these overlap the next by at least 1.30 eV. The density of states at the Fermi level, averaged over about 0.1 eV, is 0.15 per eV per atom."]}, "run_times": {"this_calculation": ["VASP, rev-vdW-DF2 single point, 3 runs (2 atoms, light settings): from 11 s (6×6×6 k-mesh, spin-polarised) to 17 s (12×12×12 k-mesh, spin-polarised) on 16 vCPUs, summing to 41 s.", "The learned potential PET-OMat, finite-difference Hessian to precondition DFT's relaxation, 2 runs (2 atoms): 6 to 7 s each on 4 vCPUs (Intel Xeon).", "VASP, rev-vdW-DF2 relaxation, 2 runs (2 atoms, 3 steps): 36 s (12×12×12 k-mesh) and 41 s (16×16×16 k-mesh) on 16 vCPUs.", "VASP, rev-vdW-DF2 single point with band energies (2 atoms, 12×12×12 k-mesh, bands at 145 k-points): 21 s on 16 vCPUs (Intel Xeon).", "Together these used 38 vCPU-minutes."]}}